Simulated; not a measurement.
{"formula": "NaF", "space_group": "Fm-3m", "property": "the electronic and static permittivities, Born charges and optical vibrations at Γ", "method": {"name": "the dielectric response, starting from the crystal as relaxed in LDA", "program": "our DFT code", "run_in": "LDA", "as_run": ["Our DFT code calculated the response to a field and the vibrations at Γ by perturbation theory in LDA, for the relaxed crystal."], "by_quantity": ["birefringence: LDA, of the electrons alone, at long wavelengths; in size", "refractive index: LDA, of the electrons alone, at long wavelengths"], "in_general": "Perturbation theory gives the electronic permittivity and, except in most magnets, the Born charges. Where it can't take the ground state's functional, another stands in. Harmonic vibrations give the ions' part. Against measurements, r²SCAN's electronic permittivity was typically 5% off (HSE06's 2%), at worst 31% high or 66% low, and the top frequency 3%. Across 120 crystals, r²SCAN's static permittivity was typically 4% off below 20, and 21% above. Our DFT code gives the electrons' response and force constants. A repeat uses VASP. Our own scripts take slopes where runs give only forces or Berry phases, impose symmetry and sum rules, find the modes, and apply Gonze and Lee's formulas."}, "notes": ["Our DFT code calculated the response to a field and the vibrations at Γ by perturbation theory in LDA, for the relaxed crystal."], "values": {"electronic_permittivity": 1.93, "static_permittivity": 4.6, "refractive_index": 1.389, "birefringence": 0, "lowest_optical_vibration_at_Γ_in_cm⁻¹": 276, "highest_vibration_at_Γ_without_the_longitudinal_shift_in_cm⁻¹": 276, "highest_vibration_at_Γ_with_the_longitudinal_shift_in_cm⁻¹": 428}, "structure": {"cell": {"a": 4.502}, "sites": [["Na", "4a", 0, 0, 0], ["F", "4b", 0.5, 0.5, 0.5]], "relaxed_in": "LDA", "starting_structure": "a measured one from the Crystallography Open Database"}, "notes_on_the_results": {"notes": ["Electronic permittivity ε∞, with the ions held: 1.93. Well below the gap and above the vibrations, the mean gives a refractive index of 1.389.", "Born charges in e, as means over directions: Na +1.00, F −1.00.", "Static permittivity, with the ions free and the cell held: 4.64. The ions' part comes from the vibration at 276 cm⁻¹, whose kinetic energy is 55% F and 45% Na.", "Optical vibrations at Γ, without the longitudinal shift, in cm⁻¹: 276* (×3). Those marked * are infrared-active. With the field that a long polar wave brings, the highest frequency in any direction is 428 cm⁻¹."]}, "run_times": {"this_calculation": ["Our DFT code, LDA DFPT Γ-point phonons, permittivity and Born charges with their ground state (2 atoms, 7×7×7 k-mesh): 1 s on 4 vCPUs (Intel Xeon)."]}}